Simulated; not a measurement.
{"material": "amorphous Be₀.₈Sr₀.₂O₁ on 4H-SiC", "family": "amorphous insulators on GaN and silicon carbide", "design": {"channel": "4H-SiC", "host": "Be", "guest": "Sr", "share": 0.2, "nitrogen": 0}, "what": "one periodic stack of amorphous Be₀.₈Sr₀.₂O₁ and 4H-SiC(0001), with two interfaces", "formula": "Be52Sr13C120H24O77Si120", "method": "Quenched from the melt with the learned potential PET-MAD, and partly relaxed in r²SCAN with the channel's inner planes held. The barriers use this stack's line-up, HSE06 edges for the channel, and dielectric-dependent PBE0 edges for the vibrating glass. The channel is two mirrored halves, whose backs are capped with hydrogen and face each other across a gap.", "check_against_measurements": {"summary": "Barriers for holes were compared with 18 photoemission values from three groups, mostly of simple oxides on GaN. A change of insulator within one group's values was 0.63 eV off, against 1.03 eV for predicting no change, but among the metal oxides alone it was hardly better than predicting no change. Barriers for electrons failed the same check (1.6 eV off, no better than no change), and oxynitrides, the interface's own dipole and the other properties are unchecked.", "properties": {"barrier for holes": {"bar": "missed, with an error in a change of 0.63 eV, where 0.5 was allowed and predicting no change gives 1.03", "least_change_taken_as_resolved": "0.65 eV"}}, "failed": {"barrier for electrons": "an error in a change of 1.63 eV, against a bar of 0.50 and 1.60 for predicting no change"}}, "known_limit": "Against 12 measured cases on GaN and SiC, ten of this method's conduction edges were within about 0.8 eV, as often high as low. MgO's was about 3 eV too low, and that of an oxide of Al and Ti 1.5 eV too high. So a change in the barrier for electrons between insulators was no better than predicting none.", "caveats": ["By our own rule, a cell is partly crystallised if its cations' strongest Bragg peak is over half a perfect crystal's. Glassy ones have 0.15 to 0.4 of it, and some lie between.", "The hybrid's gaps of these glasses can miss those of real films by about 2 eV either way. Silica's is 9.9 eV against a measured 8.9 (Afanas'ev and Stesmans, 2000), and MgO's barriers on GaN are 2.3 eV for holes and 0.1 for electrons, against a measured 1.2 and 2.8 (Supardan and colleagues, 2019)."], "quench_ps": 14.4, "partly_crystallised": false, "strongest_bragg_peak_of_the_cations": 0.169, "barriers_ev": {"electrons": 1.171, "holes": 2.876}, "r2scan_gap_at_one_k_point_ev": 3.037, "largest_force_left_ev_angstrom": 0.069, "structure_from_learned_potential": {"lattice_angstrom": [[9.228, 5.328, 0.0], [-9.228, 5.328, 0.0], [0.0, 0.0, 46.283]], "sites_fractional": [["Si", 0.9984, 0.5025, 0.5922], ["Si", 0.1628, 0.8309, 0.593], ["Si", 0.0033, 0.0013, 0.591], ["Si", 0.1745, 0.3393, 0.5929], ["Si", 0.3391, 0.6656, 0.5916], ["Si", 0.3296, 0.1596, 0.5938], ["Si", 0.5025, 0.5003, 0.59], ["Si", 0.6666, 0.8294, 0.5912], ["Si", 0.5043, 0.9933, 0.5943], ["Si", 0.6709, 0.332, 0.5916], ["Si", 0.8319, 0.6674, 0.5897], ["Si", 0.8401, 0.1644, 0.5935], ["C", 0.1686, 0.6664, 0.58], ["C", 0.3348, 0.9956, 0.5803], ["C", 0.1696, 0.1691, 0.5785], ["C", 0.3367, 0.5008, 0.5771], ["C", 0.502, 0.8313, 0.5777], ["C", 0.4996, 0.3285, 0.5798], ["C", 0.6673, 0.6656, 0.5767], ["C", 0.8344, 0.9976, 0.5786], ["C", 0.6701, 0.1634, 0.5799], ["C", 0.8338, 0.5004, 0.5775], ["C", 0.001, 0.8337, 0.5776], ["C", 0.003, 0.3358, 0.5799], ["Si", 0.1671, 0.6668, 0.5382], ["Si", 0.3336, 0.999, 0.5386], ["Si", 0.1675, 0.1675, 0.5379], ["Si", 0.3336, 0.5002, 0.5372], ["Si", 0.5002, 0.8332, 0.5375], ["Si", 0.4993, 0.3318, 0.5381], ["Si", 0.6666, 0.6668, 0.5368], ["Si", 0.8333, 0.9997, 0.5378], ["Si", 0.6672, 0.1655, 0.5384], ["Si", 0.8334, 0.4998, 0.5372], ["Si", 0.0005, 0.8338, 0.5373], ["Si", 0.0003, 0.3337, 0.5384], ["C", 0.1667, 0.5, 0.5242], ["C", 0.3333, 0.8333, 0.5242], ["C", 0.1667, 1.0, 0.5242], ["C", 0.3333, 0.3333, 0.5242], ["C", 0.5, 0.6667, 0.5242], ["C", 0.5, 0.1667, 0.5242], ["C", 0.6667, 0.5, 0.5242], ["C", 0.8333, 0.8333, 0.5242], ["C", 0.6667, 1.0, 0.5242], ["C", 0.8333, 0.3333, 0.5242], ["C", 0.0, 0.6667, 0.5242], ["C", 0.0, 0.1667, 0.5242], ["Si", 0.1667, 0.5, 0.4833], ["Si", 0.3333, 0.8333, 0.4833], ["Si", 0.1667, 1.0, 0.4833], ["Si", 0.3333, 0.3333, 0.4833], ["Si", 0.5, 0.6667, 0.4833], ["Si", 0.5, 0.1667, 0.4833], ["Si", 0.6667, 0.5, 0.4833], ["Si", 0.8333, 0.8333, 0.4833], ["Si", 0.6667, 1.0, 0.4833], ["Si", 0.8333, 0.3333, 0.4833], ["Si", 0.0, 0.6667, 0.4833], ["Si", 0.0, 0.1667, 0.4833], ["C", 0.1667, 0.6667, 0.4697], ["C", 0.3333, 0.0, 0.4697], ["C", 0.1667, 0.1667, 0.4697], ["C", 0.3333, 0.5, 0.4697], ["C", 0.5, 0.8333, 0.4697], ["C", 0.5, 0.3333, 0.4697], ["C", 0.6667, 0.6667, 0.4697], ["C", 0.8333, 0.0, 0.4697], ["C", 0.6667, 0.1667, 0.4697], ["C", 0.8333, 0.5, 0.4697], ["C", 0.0, 0.8333, 0.4697], ["C", 0.0, 0.3333, 0.4697], ["Si", 0.1667, 0.6667, 0.4289], ["Si", 0.3333, 0.0, 0.4289], ["Si", 0.1667, 0.1667, 0.4289], ["Si", 0.3333, 0.5, 0.4289], ["Si", 0.5, 0.8333, 0.4289], ["Si", 0.5, 0.3333, 0.4289], ["Si", 0.6667, 0.6667, 0.4289], ["Si", 0.8333, 0.0, 0.4289], ["Si", 0.6667, 0.1667, 0.4289], ["Si", 0.8333, 0.5, 0.4289], ["Si", 0.0, 0.8333, 0.4289], ["Si", 0.0, 0.3333, 0.4289], ["C", 1.0, 0.5, 0.4154], ["C", 0.1667, 0.8333, 0.4154], ["C", 0.0, 0.0, 0.4154], ["C", 0.1667, 0.3333, 0.4154], ["C", 0.3333, 0.6667, 0.4154], ["C", 0.3333, 0.1667, 0.4154], ["C", 0.5, 0.5, 0.4154], ["C", 0.6667, 0.8333, 0.4154], ["C", 0.5, 1.0, 0.4154], ["C", 0.6667, 0.3333, 0.4154], ["C", 0.8333, 0.6667, 0.4154], ["C", 0.8333, 0.1667, 0.4154], ["Si", 1.0, 0.5, 0.3745], ["Si", 0.1667, 0.8333, 0.3745], ["Si", 0.0, 0.0, 0.3745], ["Si", 0.1667, 0.3333, 0.3745], ["Si", 0.3333, 0.6667, 0.3745], ["Si", 0.3333, 0.1667, 0.3745], ["Si", 0.5, 0.5, 0.3745], ["Si", 0.6667, 0.8333, 0.3745], ["Si", 0.5, 1.0, 0.3745], ["Si", 0.6667, 0.3333, 0.3745], ["Si", 0.8333, 0.6667, 0.3745], ["Si", 0.8333, 0.1667, 0.3745], ["C", 0.1667, 0.6667, 0.3609], ["C", 0.3333, 0.0, 0.3609], ["C", 0.1667, 0.1667, 0.3609], ["C", 0.3333, 0.5, 0.3609], ["C", 0.5, 0.8333, 0.3609], ["C", 0.5, 0.3333, 0.3609], ["C", 0.6667, 0.6667, 0.3609], ["C", 0.8333, 0.0, 0.3609], ["C", 0.6667, 0.1667, 0.3609], ["C", 0.8333, 0.5, 0.3609], ["C", 0.0, 0.8333, 0.3609], ["C", 0.0, 0.3333, 0.3609], ["H", 0.1667, 0.6667, 0.3377], ["H", 0.3333, 0.0, 0.3377], ["H", 0.1667, 0.1667, 0.3377], ["H", 0.3333, 0.5, 0.3377], ["H", 0.5, 0.8333, 0.3377], ["H", 0.5, 0.3333, 0.3377], ["H", 0.6667, 0.6667, 0.3377], ["H", 0.8333, 0.0, 0.3377], ["H", 0.6667, 0.1667, 0.3377], ["H", 0.8333, 0.5, 0.3377], ["H", 0.0, 0.8333, 0.3377], ["H", 0.0, 0.3333, 0.3377], ["Si", 0.9998, 0.4997, 0.9994], ["Si", 0.1661, 0.8399, 0.9996], ["Si", 0.0057, 0.0077, 0.0012], ["Si", 0.1701, 0.3342, 0.9991], ["Si", 0.3314, 0.6689, 0.9998], ["Si", 0.3334, 0.1684, 0.0026], ["Si", 0.5077, 0.5041, 0.0], ["Si", 0.6619, 0.8309, 0.9997], ["Si", 0.4965, 0.0017, 0.0005], ["Si", 0.6641, 0.3338, 0.9983], ["Si", 0.8374, 0.6772, 0.0001], ["Si", 0.8354, 0.1738, 0.9985], ["C", 0.165, 0.6699, 0.0126], ["C", 0.332, 0.0008, 0.0148], ["C", 0.1687, 0.1711, 0.0153], ["C", 0.3372, 0.5034, 0.0123], ["C", 0.4994, 0.8355, 0.0135], ["C", 0.5013, 0.336, 0.0139], ["C", 0.6691, 0.6707, 0.0143], ["C", 0.8317, 0.0019, 0.0114], ["C", 0.6668, 0.1692, 0.0128], ["C", 0.8326, 0.5034, 0.0118], ["C", 0.0021, 0.8384, 0.0144], ["C", 0.0029, 0.3356, 0.0134], ["Si", 0.1662, 0.6672, 0.054], ["Si", 0.3327, 0.9996, 0.0549], ["Si", 0.1669, 0.1676, 0.0551], ["Si", 0.3339, 0.5003, 0.0538], ["Si", 0.5, 0.8337, 0.0543], ["Si", 0.5005, 0.3341, 0.0546], ["Si", 0.667, 0.6673, 0.0547], ["Si", 0.8327, 0.0004, 0.0537], ["Si", 0.6669, 0.1674, 0.0539], ["Si", 0.833, 0.5004, 0.0536], ["Si", 0.0006, 0.834, 0.0547], ["Si", 0.0005, 0.3335, 0.054], ["C", 0.1667, 0.5, 0.0679], ["C", 0.3333, 0.8333, 0.0679], ["C", 0.1667, 1.0, 0.0679], ["C", 0.3333, 0.3333, 0.0679], ["C", 0.5, 0.6667, 0.0679], ["C", 0.5, 0.1667, 0.0679], ["C", 0.6667, 0.5, 0.0679], ["C", 0.8333, 0.8333, 0.0679], ["C", 0.6667, 1.0, 0.0679], ["C", 0.8333, 0.3333, 0.0679], ["C", 0.0, 0.6667, 0.0679], ["C", 0.0, 0.1667, 0.0679], ["Si", 0.1667, 0.5, 0.1088], ["Si", 0.3333, 0.8333, 0.1088], ["Si", 0.1667, 1.0, 0.1088], ["Si", 0.3333, 0.3333, 0.1088], ["Si", 0.5, 0.6667, 0.1088], ["Si", 0.5, 0.1667, 0.1088], ["Si", 0.6667, 0.5, 0.1088], ["Si", 0.8333, 0.8333, 0.1088], ["Si", 0.6667, 1.0, 0.1088], ["Si", 0.8333, 0.3333, 0.1088], ["Si", 0.0, 0.6667, 0.1088], ["Si", 0.0, 0.1667, 0.1088], ["C", 0.1667, 0.6667, 0.1224], ["C", 0.3333, 0.0, 0.1224], ["C", 0.1667, 0.1667, 0.1224], ["C", 0.3333, 0.5, 0.1224], ["C", 0.5, 0.8333, 0.1224], ["C", 0.5, 0.3333, 0.1224], ["C", 0.6667, 0.6667, 0.1224], ["C", 0.8333, 0.0, 0.1224], ["C", 0.6667, 0.1667, 0.1224], ["C", 0.8333, 0.5, 0.1224], ["C", 0.0, 0.8333, 0.1224], ["C", 0.0, 0.3333, 0.1224], ["Si", 0.1667, 0.6667, 0.1632], ["Si", 0.3333, 0.0, 0.1632], ["Si", 0.1667, 0.1667, 0.1632], ["Si", 0.3333, 0.5, 0.1632], ["Si", 0.5, 0.8333, 0.1632], ["Si", 0.5, 0.3333, 0.1632], ["Si", 0.6667, 0.6667, 0.1632], ["Si", 0.8333, 0.0, 0.1632], ["Si", 0.6667, 0.1667, 0.1632], ["Si", 0.8333, 0.5, 0.1632], ["Si", 0.0, 0.8333, 0.1632], ["Si", 0.0, 0.3333, 0.1632], ["C", 1.0, 0.5, 0.1767], ["C", 0.1667, 0.8333, 0.1767], ["C", 0.0, 0.0, 0.1767], ["C", 0.1667, 0.3333, 0.1767], ["C", 0.3333, 0.6667, 0.1767], ["C", 0.3333, 0.1667, 0.1767], ["C", 0.5, 0.5, 0.1767], ["C", 0.6667, 0.8333, 0.1767], ["C", 0.5, 1.0, 0.1767], ["C", 0.6667, 0.3333, 0.1767], ["C", 0.8333, 0.6667, 0.1767], ["C", 0.8333, 0.1667, 0.1767], ["Si", 1.0, 0.5, 0.2176], ["Si", 0.1667, 0.8333, 0.2176], ["Si", 0.0, 0.0, 0.2176], ["Si", 0.1667, 0.3333, 0.2176], ["Si", 0.3333, 0.6667, 0.2176], ["Si", 0.3333, 0.1667, 0.2176], ["Si", 0.5, 0.5, 0.2176], ["Si", 0.6667, 0.8333, 0.2176], ["Si", 0.5, 1.0, 0.2176], ["Si", 0.6667, 0.3333, 0.2176], ["Si", 0.8333, 0.6667, 0.2176], ["Si", 0.8333, 0.1667, 0.2176], ["C", 0.1667, 0.6667, 0.2312], ["C", 0.3333, 0.0, 0.2312], ["C", 0.1667, 0.1667, 0.2312], ["C", 0.3333, 0.5, 0.2312], ["C", 0.5, 0.8333, 0.2312], ["C", 0.5, 0.3333, 0.2312], ["C", 0.6667, 0.6667, 0.2312], ["C", 0.8333, 0.0, 0.2312], ["C", 0.6667, 0.1667, 0.2312], ["C", 0.8333, 0.5, 0.2312], ["C", 0.0, 0.8333, 0.2312], ["C", 0.0, 0.3333, 0.2312], ["H", 0.1667, 0.6667, 0.2543], ["H", 0.3333, 0.0, 0.2543], ["H", 0.1667, 0.1667, 0.2543], ["H", 0.3333, 0.5, 0.2543], ["H", 0.5, 0.8333, 0.2543], ["H", 0.5, 0.3333, 0.2543], ["H", 0.6667, 0.6667, 0.2543], ["H", 0.8333, 0.0, 0.2543], ["H", 0.6667, 0.1667, 0.2543], ["H", 0.8333, 0.5, 0.2543], ["H", 0.0, 0.8333, 0.2543], ["H", 0.0, 0.3333, 0.2543], ["O", 0.4777, 0.265, 0.7105], ["Be", 0.324, 0.9475, 0.8188], ["Be", 0.2506, 0.0091, 0.7698], ["O", 0.9128, 0.8244, 0.7047], ["O", 0.6112, 0.1772, 0.748], ["Be", 0.4749, 0.1536, 0.733], ["Be", 0.3734, 0.2258, 0.8], ["Be", 0.5399, 0.5138, 0.9027], ["Sr", 0.8373, 0.1677, 0.7998], ["O", 0.2276, 0.4831, 0.7385], ["O", 0.9242, 0.3482, 0.9133], ["O", 0.1907, 0.7924, 0.7036], ["O", 0.0274, 0.7598, 0.8425], ["Be", 0.505, 0.8036, 0.7073], ["O", 0.7229, 0.9467, 0.8983], ["Be", 0.9239, 0.3443, 0.9462], ["Sr", 0.6536, 0.1024, 0.9256], ["Be", 0.8704, 0.4969, 0.6941], ["Be", 0.0954, 0.142, 0.779], ["O", 0.2651, 0.6335, 0.8753], ["O", 0.0034, 0.0943, 0.8823], ["O", 0.5049, 0.3663, 0.9164], ["Be", 0.4201, 0.5676, 0.7406], ["O", 0.8457, 0.8218, 0.8685], ["Be", 0.6366, 0.7938, 0.9084], ["Be", 0.796, 0.6543, 0.7995], ["O", 0.9795, 0.6299, 0.7908], ["O", 0.3211, 0.0167, 0.741], ["O", 0.942, 0.2988, 0.7521], ["Be", 0.0007, 0.8696, 0.9516], ["O", 0.0121, 0.0976, 0.7496], ["O", 0.9102, 0.3896, 0.823], ["Be", 0.0285, 0.7777, 0.8087], ["O", 0.2046, 0.1727, 0.9204], ["O", 0.7345, 0.5872, 0.8301], ["Be", 0.6741, 0.6706, 0.6391], ["O", 0.3624, 0.8523, 0.8366], ["O", 0.4866, 0.39, 0.8028], ["O", 0.8232, 0.6707, 0.6253], ["Be", 0.503, 0.8262, 0.7611], ["O", 0.845, 0.7174, 0.9648], ["Be", 0.0528, 0.7568, 0.8744], ["Be", 0.0616, 0.424, 0.7358], ["Be", 0.1182, 0.6708, 0.7252], ["Sr", 0.8295, 0.4308, 0.8682], ["O", 0.4729, 0.9973, 0.9656], ["O", 0.8239, 0.3619, 0.675], ["O", 0.5049, 0.8017, 0.6746], ["Sr", 0.2391, 0.2421, 0.7209], ["Sr", 0.1332, 0.669, 0.9281], ["O", 0.9473, 0.6549, 0.6741], ["Be", 0.4398, 0.1943, 0.8512], ["O", 0.653, 0.8063, 0.6267], ["O", 0.2142, 0.7223, 0.752], ["O", 0.3699, 0.4973, 0.6735], ["O", 0.6338, 0.9499, 0.7747], ["O", 0.0334, 0.0195, 0.9662], ["Sr", 0.0974, 0.0361, 0.8402], ["O", 0.3324, 0.6746, 0.9646], ["Be", 0.064, 0.8186, 0.69], ["O", 0.4705, 0.8859, 0.7307], ["Be", 0.0632, 0.0456, 0.908], ["O", 0.9794, 0.5201, 0.628], ["O", 0.3587, 0.6636, 0.6273], ["Be", 0.3928, 0.639, 0.8915], ["O", 0.4704, 0.4468, 0.7443], ["O", 0.2033, 0.3674, 0.6274], ["O", 0.7606, 0.0488, 0.7255], ["O", 0.1761, 0.3126, 0.9644], ["Be", 0.85, 0.9587, 0.8819], ["Sr", 0.1386, 0.3419, 0.8972], ["O", 0.9048, 0.8201, 0.8061], ["O", 0.8659, 0.16, 0.6284], ["Sr", 0.8004, 0.4257, 0.7567], ["O", 0.646, 0.3279, 0.9631], ["Be", 0.3547, 0.4943, 0.6402], ["Be", 0.9668, 0.68, 0.6404], ["Be", 0.6356, 0.0426, 0.7453], ["Be", 0.6859, 0.6743, 0.9511], ["O", 0.1245, 0.9727, 0.6748], ["O", 0.2002, 0.8809, 0.7939], ["Be", 0.602, 0.4353, 0.8292], ["Be", 0.3112, 0.8724, 0.73], ["O", 0.9979, 0.4873, 0.9643], ["Be", 0.3058, 0.0037, 0.8926], ["O", 0.8392, 0.1957, 0.9635], ["O", 0.0462, 0.1645, 0.8076], ["O", 0.3096, 0.1354, 0.629], ["O", 0.9846, 0.8875, 0.9185], ["Be", 0.4753, 0.7405, 0.9492], ["O", 0.2143, 0.8449, 0.8848], ["O", 0.3896, 0.0674, 0.9201], ["Sr", 0.3933, 0.642, 0.8248], ["O", 0.6323, 0.7946, 0.9638], ["O", 0.6638, 0.6433, 0.6719], ["O", 0.5094, 0.5163, 0.6255], ["Sr", 0.7908, 0.8399, 0.7486], ["Be", 0.9643, 0.1058, 0.6439], ["O", 0.5859, 0.3258, 0.8518], ["O", 0.0034, 0.5169, 0.7185], ["O", 0.4279, 0.664, 0.77], ["Be", 0.8621, 0.7505, 0.8998], ["Be", 0.982, 0.9665, 0.6855], ["O", 0.9525, 0.0866, 0.6765], ["Be", 0.798, 0.6666, 0.6911], ["O", 0.1605, 0.8591, 0.9635], ["Be", 0.9069, 0.1501, 0.7392], ["O", 0.3272, 0.1594, 0.967], ["O", 0.4349, 0.5291, 0.8824], ["Be", 0.1572, 0.9965, 0.6419], ["O", 0.5166, 0.9665, 0.6287], ["Be", 0.151, 0.7132, 0.7827], ["Be", 0.5178, 0.6361, 0.6839], ["O", 0.1261, 0.8227, 0.6284], ["Be", 0.2576, 0.5986, 0.765], ["O", 0.9343, 0.652, 0.8946], ["Be", 0.1852, 0.1743, 0.9541], ["O", 0.7378, 0.5154, 0.7114], ["Be", 0.3661, 0.2091, 0.909], ["O", 0.0189, 0.0139, 0.6264], ["O", 0.6885, 0.3379, 0.6267], ["O", 0.3732, 0.1128, 0.8218], ["Be", 0.5539, 0.3835, 0.9482], ["O", 0.682, 0.6709, 0.9155], ["Sr", 0.507, 0.3327, 0.6596], ["Be", 0.3523, 0.0312, 0.9526], ["O", 0.475, 0.7453, 0.9164], ["Be", 0.2854, 0.7797, 0.8644], ["Be", 0.5472, 0.4829, 0.7742], ["Be", 0.0183, 0.5186, 0.8072], ["O", 0.7062, 0.5943, 0.7726], ["Sr", 0.1891, 0.5997, 0.6687], ["Be", 0.508, 0.8181, 0.6408], ["O", 0.3269, 0.1375, 0.8754], ["O", 0.2505, 0.1517, 0.7773], ["Sr", 0.7249, 0.095, 0.6755], ["O", 0.527, 0.6798, 0.7178], ["Be", 0.5717, 0.4246, 0.7211], ["Be", 0.858, 0.7426, 0.8412], ["O", 0.1797, 0.5841, 0.7963], ["O", 0.5494, 0.5159, 0.9646], ["Be", 0.8326, 0.3972, 0.6437]]}, "structure_after_r2scan": {"lattice_angstrom": [[9.228, 5.328, 0.0], [-9.228, 5.328, 0.0], [0.0, 0.0, 46.283]], "sites_fractional": [["Si", 0.9964, 0.5007, 0.5923], ["Si", 0.1608, 0.8295, 0.5931], ["Si", 0.0014, 0.0004, 0.591], ["Si", 0.1726, 0.3382, 0.5929], ["Si", 0.337, 0.6648, 0.5916], ["Si", 0.3274, 0.158, 0.5938], ["Si", 0.5007, 0.4993, 0.5901], ["Si", 0.6649, 0.8287, 0.5913], ["Si", 0.5026, 0.9927, 0.5943], ["Si", 0.6691, 0.3306, 0.5916], ["Si", 0.8299, 0.6662, 0.5898], ["Si", 0.8381, 0.1635, 0.5934], ["C", 0.1668, 0.6652, 0.5801], ["C", 0.3332, 0.9946, 0.5804], ["C", 0.1678, 0.1681, 0.5786], ["C", 0.3352, 0.5, 0.5772], ["C", 0.5004, 0.8307, 0.5777], ["C", 0.498, 0.3277, 0.58], ["C", 0.6657, 0.6648, 0.5768], ["C", 0.8328, 0.9967, 0.5787], ["C", 0.6684, 0.1626, 0.5799], ["C", 0.8322, 0.4995, 0.5776], ["C", 0.9992, 0.8327, 0.5777], ["C", 0.0013, 0.3347, 0.5799], ["Si", 0.1668, 0.6666, 0.5382], ["Si", 0.3333, 0.9987, 0.5387], ["Si", 0.1673, 0.1674, 0.538], ["Si", 0.3335, 0.5, 0.5372], ["Si", 0.5, 0.833, 0.5376], ["Si", 0.499, 0.3315, 0.5382], ["Si", 0.6664, 0.6666, 0.5368], ["Si", 0.8329, 0.9994, 0.5378], ["Si", 0.6669, 0.1653, 0.5384], ["Si", 0.8331, 0.4997, 0.5373], ["Si", 0.0001, 0.8336, 0.5374], ["Si", 0.0002, 0.3336, 0.5384], ["C", 0.1667, 0.5, 0.5242], ["C", 0.3333, 0.8333, 0.5242], ["C", 0.1667, 1.0, 0.5242], ["C", 0.3333, 0.3333, 0.5242], ["C", 0.5, 0.6667, 0.5242], ["C", 0.5, 0.1667, 0.5242], ["C", 0.6667, 0.5, 0.5242], ["C", 0.8333, 0.8333, 0.5242], ["C", 0.6667, 1.0, 0.5242], ["C", 0.8333, 0.3333, 0.5242], ["C", 0.0, 0.6667, 0.5242], ["C", 0.0, 0.1667, 0.5242], ["Si", 0.1667, 0.5, 0.4833], ["Si", 0.3333, 0.8333, 0.4833], ["Si", 0.1667, 1.0, 0.4833], ["Si", 0.3333, 0.3333, 0.4833], ["Si", 0.5, 0.6667, 0.4833], ["Si", 0.5, 0.1667, 0.4833], ["Si", 0.6667, 0.5, 0.4833], ["Si", 0.8333, 0.8333, 0.4833], ["Si", 0.6667, 1.0, 0.4833], ["Si", 0.8333, 0.3333, 0.4833], ["Si", 0.0, 0.6667, 0.4833], ["Si", 0.0, 0.1667, 0.4833], ["C", 0.1667, 0.6667, 0.4697], ["C", 0.3333, 0.0, 0.4697], ["C", 0.1667, 0.1667, 0.4697], ["C", 0.3333, 0.5, 0.4697], ["C", 0.5, 0.8333, 0.4697], ["C", 0.5, 0.3333, 0.4697], ["C", 0.6667, 0.6667, 0.4697], ["C", 0.8333, 0.0, 0.4697], ["C", 0.6667, 0.1667, 0.4697], ["C", 0.8333, 0.5, 0.4697], ["C", 0.0, 0.8333, 0.4697], ["C", 0.0, 0.3333, 0.4697], ["Si", 0.1667, 0.6667, 0.4289], ["Si", 0.3333, 0.0, 0.4289], ["Si", 0.1667, 0.1667, 0.4289], ["Si", 0.3333, 0.5, 0.4289], ["Si", 0.5, 0.8333, 0.4289], ["Si", 0.5, 0.3333, 0.4289], ["Si", 0.6667, 0.6667, 0.4289], ["Si", 0.8333, 0.0, 0.4289], ["Si", 0.6667, 0.1667, 0.4289], ["Si", 0.8333, 0.5, 0.4289], ["Si", 0.0, 0.8333, 0.4289], ["Si", 0.0, 0.3333, 0.4289], ["C", 1.0, 0.5, 0.4154], ["C", 0.1667, 0.8333, 0.4154], ["C", 0.0, 0.0, 0.4154], ["C", 0.1667, 0.3333, 0.4154], ["C", 0.3333, 0.6667, 0.4154], ["C", 0.3333, 0.1667, 0.4154], ["C", 0.5, 0.5, 0.4154], ["C", 0.6667, 0.8333, 0.4154], ["C", 0.5, 1.0, 0.4154], ["C", 0.6667, 0.3333, 0.4154], ["C", 0.8333, 0.6667, 0.4154], ["C", 0.8333, 0.1667, 0.4154], ["Si", 1.0, 0.5, 0.3745], ["Si", 0.1667, 0.8333, 0.3745], ["Si", 0.0, 0.0, 0.3745], ["Si", 0.1667, 0.3333, 0.3745], ["Si", 0.3333, 0.6667, 0.3745], ["Si", 0.3333, 0.1667, 0.3745], ["Si", 0.5, 0.5, 0.3745], ["Si", 0.6667, 0.8333, 0.3745], ["Si", 0.5, 1.0, 0.3745], ["Si", 0.6667, 0.3333, 0.3745], ["Si", 0.8333, 0.6667, 0.3745], ["Si", 0.8333, 0.1667, 0.3745], ["C", 0.1667, 0.6667, 0.3609], ["C", 0.3333, 0.0, 0.3609], ["C", 0.1667, 0.1667, 0.3609], ["C", 0.3333, 0.5, 0.3609], ["C", 0.5, 0.8333, 0.3609], ["C", 0.5, 0.3333, 0.3609], ["C", 0.6667, 0.6667, 0.3609], ["C", 0.8333, 0.0, 0.3609], ["C", 0.6667, 0.1667, 0.3609], ["C", 0.8333, 0.5, 0.3609], ["C", 0.0, 0.8333, 0.3609], ["C", 0.0, 0.3333, 0.3609], ["H", 0.1667, 0.6667, 0.3377], ["H", 0.3333, 0.0, 0.3377], ["H", 0.1667, 0.1667, 0.3377], ["H", 0.3333, 0.5, 0.3377], ["H", 0.5, 0.8333, 0.3377], ["H", 0.5, 0.3333, 0.3377], ["H", 0.6667, 0.6667, 0.3377], ["H", 0.8333, 0.0, 0.3377], ["H", 0.6667, 0.1667, 0.3377], ["H", 0.8333, 0.5, 0.3377], ["H", 0.0, 0.8333, 0.3377], ["H", 0.0, 0.3333, 0.3377], ["Si", 0.9985, 0.4991, 0.9996], ["Si", 0.1692, 0.8393, 0.9998], ["Si", 0.0037, 0.0053, 0.0016], ["Si", 0.1682, 0.3321, 0.9988], ["Si", 0.3288, 0.6661, 0.9999], ["Si", 0.3325, 0.1667, 0.0025], ["Si", 0.5051, 0.5019, 0.0003], ["Si", 0.6591, 0.8292, 0.9998], ["Si", 0.4967, 0.0006, 0.0006], ["Si", 0.663, 0.3324, 0.9985], ["Si", 0.835, 0.6757, 0.0003], ["Si", 0.8339, 0.1725, 0.9987], ["C", 0.1639, 0.668, 0.0129], ["C", 0.3331, 0.0012, 0.0151], ["C", 0.1673, 0.1692, 0.0152], ["C", 0.3351, 0.5011, 0.0123], ["C", 0.4972, 0.8335, 0.0135], ["C", 0.5, 0.3345, 0.014], ["C", 0.6673, 0.6693, 0.0143], ["C", 0.8302, 0.0003, 0.0114], ["C", 0.6663, 0.1682, 0.013], ["C", 0.8314, 0.5029, 0.0118], ["C", 0.0019, 0.8366, 0.014], ["C", 0.002, 0.3347, 0.0132], ["Si", 0.166, 0.6669, 0.054], ["Si", 0.3331, 0.9998, 0.055], ["Si", 0.1667, 0.1673, 0.0551], ["Si", 0.3335, 0.4998, 0.0538], ["Si", 0.4996, 0.8333, 0.0543], ["Si", 0.5001, 0.3336, 0.0546], ["Si", 0.6666, 0.6671, 0.0547], ["Si", 0.8322, 1.0, 0.0537], ["Si", 0.6666, 0.1672, 0.0539], ["Si", 0.8327, 0.5004, 0.0537], ["Si", 0.0006, 0.8335, 0.0546], ["Si", 0.0005, 0.3334, 0.054], ["C", 0.1667, 0.5, 0.0679], ["C", 0.3333, 0.8333, 0.0679], ["C", 0.1667, 1.0, 0.0679], ["C", 0.3333, 0.3333, 0.0679], ["C", 0.5, 0.6667, 0.0679], ["C", 0.5, 0.1667, 0.0679], ["C", 0.6667, 0.5, 0.0679], ["C", 0.8333, 0.8333, 0.0679], ["C", 0.6667, 1.0, 0.0679], ["C", 0.8333, 0.3333, 0.0679], ["C", 0.0, 0.6667, 0.0679], ["C", 0.0, 0.1667, 0.0679], ["Si", 0.1667, 0.5, 0.1088], ["Si", 0.3333, 0.8333, 0.1088], ["Si", 0.1667, 1.0, 0.1088], ["Si", 0.3333, 0.3333, 0.1088], ["Si", 0.5, 0.6667, 0.1088], ["Si", 0.5, 0.1667, 0.1088], ["Si", 0.6667, 0.5, 0.1088], ["Si", 0.8333, 0.8333, 0.1088], ["Si", 0.6667, 1.0, 0.1088], ["Si", 0.8333, 0.3333, 0.1088], ["Si", 0.0, 0.6667, 0.1088], ["Si", 0.0, 0.1667, 0.1088], ["C", 0.1667, 0.6667, 0.1224], ["C", 0.3333, 0.0, 0.1224], ["C", 0.1667, 0.1667, 0.1224], ["C", 0.3333, 0.5, 0.1224], ["C", 0.5, 0.8333, 0.1224], ["C", 0.5, 0.3333, 0.1224], ["C", 0.6667, 0.6667, 0.1224], ["C", 0.8333, 0.0, 0.1224], ["C", 0.6667, 0.1667, 0.1224], ["C", 0.8333, 0.5, 0.1224], ["C", 0.0, 0.8333, 0.1224], ["C", 0.0, 0.3333, 0.1224], ["Si", 0.1667, 0.6667, 0.1632], ["Si", 0.3333, 0.0, 0.1632], ["Si", 0.1667, 0.1667, 0.1632], ["Si", 0.3333, 0.5, 0.1632], ["Si", 0.5, 0.8333, 0.1632], ["Si", 0.5, 0.3333, 0.1632], ["Si", 0.6667, 0.6667, 0.1632], ["Si", 0.8333, 0.0, 0.1632], ["Si", 0.6667, 0.1667, 0.1632], ["Si", 0.8333, 0.5, 0.1632], ["Si", 0.0, 0.8333, 0.1632], ["Si", 0.0, 0.3333, 0.1632], ["C", 1.0, 0.5, 0.1767], ["C", 0.1667, 0.8333, 0.1767], ["C", 0.0, 0.0, 0.1767], ["C", 0.1667, 0.3333, 0.1767], ["C", 0.3333, 0.6667, 0.1767], ["C", 0.3333, 0.1667, 0.1767], ["C", 0.5, 0.5, 0.1767], ["C", 0.6667, 0.8333, 0.1767], ["C", 0.5, 1.0, 0.1767], ["C", 0.6667, 0.3333, 0.1767], ["C", 0.8333, 0.6667, 0.1767], ["C", 0.8333, 0.1667, 0.1767], ["Si", 1.0, 0.5, 0.2176], ["Si", 0.1667, 0.8333, 0.2176], ["Si", 0.0, 0.0, 0.2176], ["Si", 0.1667, 0.3333, 0.2176], ["Si", 0.3333, 0.6667, 0.2176], ["Si", 0.3333, 0.1667, 0.2176], ["Si", 0.5, 0.5, 0.2176], ["Si", 0.6667, 0.8333, 0.2176], ["Si", 0.5, 1.0, 0.2176], ["Si", 0.6667, 0.3333, 0.2176], ["Si", 0.8333, 0.6667, 0.2176], ["Si", 0.8333, 0.1667, 0.2176], ["C", 0.1667, 0.6667, 0.2312], ["C", 0.3333, 0.0, 0.2312], ["C", 0.1667, 0.1667, 0.2312], ["C", 0.3333, 0.5, 0.2312], ["C", 0.5, 0.8333, 0.2312], ["C", 0.5, 0.3333, 0.2312], ["C", 0.6667, 0.6667, 0.2312], ["C", 0.8333, 0.0, 0.2312], ["C", 0.6667, 0.1667, 0.2312], ["C", 0.8333, 0.5, 0.2312], ["C", 0.0, 0.8333, 0.2312], ["C", 0.0, 0.3333, 0.2312], ["H", 0.1667, 0.6667, 0.2543], ["H", 0.3333, 0.0, 0.2543], ["H", 0.1667, 0.1667, 0.2543], ["H", 0.3333, 0.5, 0.2543], ["H", 0.5, 0.8333, 0.2543], ["H", 0.5, 0.3333, 0.2543], ["H", 0.6667, 0.6667, 0.2543], ["H", 0.8333, 0.0, 0.2543], ["H", 0.6667, 0.1667, 0.2543], ["H", 0.8333, 0.5, 0.2543], ["H", 0.0, 0.8333, 0.2543], ["H", 0.0, 0.3333, 0.2543], ["O", 0.4699, 0.2573, 0.7103], ["Be", 0.3143, 0.9422, 0.8183], ["Be", 0.2372, 0.0015, 0.77], ["O", 0.9072, 0.8206, 0.7048], ["O", 0.598, 0.1705, 0.7497], ["Be", 0.4644, 0.1469, 0.7334], ["Be", 0.3621, 0.2194, 0.7994], ["Be", 0.5256, 0.5058, 0.9039], ["Sr", 0.8212, 0.1572, 0.8013], ["O", 0.2143, 0.4748, 0.7391], ["O", 0.9124, 0.3468, 0.914], ["O", 0.1822, 0.7867, 0.704], ["O", 0.0004, 0.7384, 0.8418], ["Be", 0.4976, 0.8023, 0.7073], ["O", 0.7144, 0.9461, 0.898], ["Be", 0.913, 0.344, 0.947], ["Sr", 0.6474, 0.1033, 0.9264], ["Be", 0.8629, 0.4922, 0.6945], ["Be", 0.0842, 0.1392, 0.779], ["O", 0.2542, 0.6321, 0.876], ["O", 0.9979, 0.0964, 0.8825], ["O", 0.4968, 0.3585, 0.917], ["Be", 0.4069, 0.5601, 0.7401], ["O", 0.8358, 0.8227, 0.8681], ["Be", 0.627, 0.7936, 0.9086], ["Be", 0.7584, 0.6622, 0.8001], ["O", 0.9722, 0.623, 0.7893], ["O", 0.3095, 0.0104, 0.7414], ["O", 0.9282, 0.2944, 0.7532], ["Be", 0.9598, 0.8676, 0.9505], ["O", 0.0003, 0.0942, 0.7497], ["O", 0.8933, 0.3849, 0.8224], ["Be", 0.0047, 0.7612, 0.8079], ["O", 0.1972, 0.1621, 0.9207], ["O", 0.6998, 0.5945, 0.8302], ["Be", 0.6712, 0.6706, 0.6391], ["O", 0.3523, 0.8477, 0.8366], ["O", 0.4702, 0.3841, 0.8022], ["O", 0.8194, 0.669, 0.6255], ["Be", 0.4911, 0.8179, 0.7613], ["O", 0.8357, 0.7165, 0.9646], ["Be", 0.0337, 0.7461, 0.8734], ["Be", 0.0481, 0.4177, 0.7364], ["Be", 0.1097, 0.6643, 0.7255], ["Sr", 0.8185, 0.4207, 0.8691], ["O", 0.4748, 0.9945, 0.9657], ["O", 0.8178, 0.3586, 0.6751], ["O", 0.5013, 0.8018, 0.6746], ["Sr", 0.2266, 0.2293, 0.7199], ["Sr", 0.1213, 0.6709, 0.9286], ["O", 0.9406, 0.6512, 0.6742], ["Be", 0.4327, 0.1907, 0.8507], ["O", 0.6501, 0.8056, 0.6268], ["O", 0.2069, 0.7166, 0.7524], ["O", 0.3654, 0.4967, 0.6735], ["O", 0.6219, 0.9421, 0.7747], ["O", 0.0277, 0.0152, 0.9663], ["Sr", 0.0885, 0.0316, 0.8399], ["O", 0.3255, 0.6682, 0.9646], ["Be", 0.0577, 0.8139, 0.6902], ["O", 0.4605, 0.8817, 0.7309], ["Be", 0.0544, 0.0432, 0.9077], ["O", 0.9766, 0.5169, 0.6283], ["O", 0.3561, 0.6631, 0.6274], ["Be", 0.3801, 0.6361, 0.8926], ["O", 0.4569, 0.4386, 0.7432], ["O", 0.2006, 0.3667, 0.6276], ["O", 0.7495, 0.0469, 0.7255], ["O", 0.1729, 0.308, 0.9641], ["Be", 0.8441, 0.9606, 0.8821], ["Sr", 0.1353, 0.3408, 0.9026], ["O", 0.8898, 0.8152, 0.8057], ["O", 0.8625, 0.1587, 0.6285], ["Sr", 0.787, 0.4217, 0.7577], ["O", 0.6447, 0.3257, 0.9632], ["Be", 0.3522, 0.4929, 0.64], ["Be", 0.9621, 0.6789, 0.6405], ["Be", 0.6238, 0.0372, 0.7458], ["Be", 0.6722, 0.668, 0.9512], ["O", 0.1196, 0.9691, 0.675], ["O", 0.1876, 0.8746, 0.7943], ["Be", 0.584, 0.4342, 0.8288], ["Be", 0.3016, 0.867, 0.7303], ["O", 0.9941, 0.4877, 0.9644], ["Be", 0.296, 0.9962, 0.8923], ["O", 0.836, 0.194, 0.9636], ["O", 0.0376, 0.1632, 0.8078], ["O", 0.3062, 0.1332, 0.6291], ["O", 0.9616, 0.8849, 0.918], ["Be", 0.4688, 0.7442, 0.9495], ["O", 0.1953, 0.8398, 0.8833], ["O", 0.3775, 0.054, 0.9203], ["Sr", 0.3794, 0.6312, 0.8259], ["O", 0.6255, 0.7913, 0.9638], ["O", 0.6597, 0.6448, 0.6722], ["O", 0.5069, 0.5154, 0.6257], ["Sr", 0.7805, 0.8375, 0.7471], ["Be", 0.9573, 0.1008, 0.6438], ["O", 0.5768, 0.3263, 0.8508], ["O", 0.9925, 0.5116, 0.7189], ["O", 0.417, 0.6553, 0.7702], ["Be", 0.8443, 0.7448, 0.8993], ["Be", 0.9756, 0.9613, 0.6851], ["O", 0.9446, 0.0807, 0.6764], ["Be", 0.7918, 0.6629, 0.6911], ["O", 0.1812, 0.8626, 0.9642], ["Be", 0.8947, 0.1473, 0.7398], ["O", 0.3249, 0.1565, 0.9669], ["O", 0.4138, 0.518, 0.8852], ["Be", 0.1534, 0.9936, 0.6419], ["O", 0.5143, 0.9661, 0.6288], ["Be", 0.1422, 0.7083, 0.7828], ["Be", 0.5125, 0.6354, 0.6839], ["O", 0.1225, 0.8202, 0.6286], ["Be", 0.247, 0.5904, 0.7656], ["O", 0.917, 0.6472, 0.8946], ["Be", 0.1834, 0.1682, 0.9545], ["O", 0.728, 0.5107, 0.7114], ["Be", 0.3599, 0.1998, 0.9096], ["O", 0.0154, 0.0116, 0.6266], ["O", 0.6856, 0.3351, 0.6268], ["O", 0.3652, 0.1082, 0.8215], ["Be", 0.547, 0.3764, 0.9489], ["O", 0.6685, 0.667, 0.9154], ["Sr", 0.5035, 0.3291, 0.6591], ["Be", 0.3393, 0.0133, 0.9534], ["O", 0.4668, 0.7475, 0.9165], ["Be", 0.2716, 0.7753, 0.8642], ["Be", 0.5287, 0.4784, 0.7736], ["Be", 0.0065, 0.512, 0.8066], ["O", 0.6869, 0.5949, 0.7723], ["Sr", 0.1821, 0.5951, 0.6676], ["Be", 0.5041, 0.8167, 0.6406], ["O", 0.3233, 0.133, 0.8755], ["O", 0.2368, 0.1436, 0.7775], ["Sr", 0.7166, 0.0913, 0.6746], ["O", 0.5165, 0.6767, 0.7179], ["Be", 0.5614, 0.4177, 0.7206], ["Be", 0.8402, 0.7369, 0.8414], ["O", 0.1705, 0.5774, 0.797], ["O", 0.5442, 0.5109, 0.9648], ["Be", 0.8298, 0.3943, 0.6436]]}, "definitions": "The barrier for holes is the channel's valence edge less the insulator's, and that for electrons is the insulator's conduction edge less the channel's. By our own rule, the glass's valence edge passes over one filled level for every 20 anions, which in oxides usually puts it 0.2 to 0.7 eV under the highest, and with nitrogen can put it further. Its conduction edge passes over up to as many empty levels that are spread over fewer than ten atoms.", "run_times": ["r²SCAN and HSE06 on the channel's crystal (8 atoms): 8 s on 16 vCPUs (Intel Xeon).", "melt, quench and vibrations of the glass with PET-MAD, 6 runs (140 atoms): 1,829 to 1,855 s each on 4 vCPUs (Intel Xeon).", "r²SCAN relaxation of the glass in the DFT code, 6 runs (140 atoms): 88 to 543 s each on 16 vCPUs (AMD EPYC, Intel Xeon).", "levels of the glass in the DFT code, once with HSE06 and twice with dielectric-dependent PBE0, 6 runs (140 atoms): 239 to 446 s each on 16 vCPUs (AMD EPYC, Intel Xeon).", "melt and quench of the insulator on the channel with PET-MAD, 10 runs (310 atoms): 665 to 1,106 s each on 16 vCPUs (AMD EPYC, Intel Xeon).", "r²SCAN relaxation of the stack in the DFT code, 10 runs (406 atoms): 193 to 436 s each on 16 vCPUs (AMD EPYC, Intel Xeon)."]}